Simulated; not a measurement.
{"material": "amorphous SiO₂/largely crystalline HfO₂ with an oxide layer of 75% Sr and 25% V", "family": "dipole layers between amorphous silica and largely crystalline hafnia", "design": {"dopant": "V", "codopant": "Sr", "share": 75}, "added_cations_1e14_per_cm2": {"Sr": 5.44, "V": 1.81}, "method": "Learned potentials made this structure. NEP89 quenched the two films, and PET-MAD relaxed them, and then, with every mass set to 25 u, melted the middle of the stack at 5000 K, held it at 3200 K for 4.5 ps, cooled it to 1400 K in 9 ps and then to 100 K, and relaxed it. r²SCAN at 500 eV (PAW, Γ point, dipole correction) then relaxed it for up to 12 steps, towards 0.12 eV/Å. Atoms tagged 0 stayed where the potentials put them, and those tagged 2 moved as one body. The undoped stacks' and crystalline oxides' values were calculated beforehand in the DFT code, with the same PAW files. A threshold shift is the vacuum step of a blank, which is the same stack with a layer of HfO₂, less this stack's.", "check_against_measurements": "This method missed its check: for six elements, differences between mean shifts were 0.32 V off, where 0.25 was allowed and predicting no change gives 0.44. That supports a large change's direction, and not its size. The other quantities are unchecked. Measured with Sr alone, in other stacks: the most negative of five caps of unknown dose (Kirsch et al., Applied Physics Letters, 2008), whose shifts were 0.25 to 0.6 V in size (Sivasubramani et al., VLSI Symposium 2007). No measured shift was compared for V.", "limits": "There is no silicon channel, gate metal or fixed charge, and the layer was put at the interface by hand. The potentials have no explicit long-range electrostatics. PET-MAD's energies favour large dipoles more than r²SCAN's do, so it probably exaggerates differences between layers. The slab's free faces can set its gap. The melt's height is fixed by an assumed volume for each oxide, which the added thickness mostly repeats.", "note": "This is one small glass. Its step scatters from glass to glass by 0.6 to 1.2 V, depending on the layer, so only the mean of many is a prediction. A state's shares are as the DFT code divides it among the atoms, and another division would give other shares.", "zero_of_the_shifts": "The blank only adds HfO₂ to HfO₂, which should shift nothing, yet its vacuum step lies 0.26 ± 0.05 V from that of the stack with no layer, for an unknown cause. So the zero of these shifts is unsure by about that much, and those from the blank were mostly more negative than the measured ones.", "threshold_shift_of_all_cells_V": {"mean": -0.966, "standard_error": 0.083, "cells": 128, "mean_from_the_stack_with_no_layer": -0.702}, "r2SCAN": {"vacuum_step_hafnia_less_silica_eV": -0.641, "slab_gap_eV": 2.798, "highest_filled_state_shares": {"Si": 0.0, "O": 0.95, "Hf": 0.05, "V": 0.0, "Sr": 0.0}, "lowest_empty_state_shares": {"Si": 0.0, "O": 0.27, "Hf": 0.02, "V": 0.69, "Sr": 0.02}, "threshold_shift_V": -0.975, "largest_force_left_eV_per_angstrom": 0.112, "dopants": {"Sr": {"effective_coordination_number": 4.92, "oxygen_bond_angstrom": 2.473, "share_of_its_oxygens_on_Si": 0.27, "share_of_its_oxygens_on_Hf": 0.59}, "V": {"effective_coordination_number": 3.63, "oxygen_bond_angstrom": 1.718, "share_of_its_oxygens_on_Si": 0.38, "share_of_its_oxygens_on_Hf": 0.12}}, "Si_O_Si_bridges": 43, "oxygens_on_one_Si": 10, "O_O_bonds": 0}, "structure_from_the_learned_potentials": {"cell_angstrom": [10.5, 10.5, 29.0], "elements": "Si O Si O O O O O O Si O O O O Si Si O Si O Si O O O O Si O Si Si O O Si O O Si Si Si O O O Si O Si O O O Si Si Si Si O O O O O O O O O O O Si Si O O Si O O Si O O O O Hf O O O O O O O O O O O Hf Hf Hf O Hf O O O O O Hf Hf O O Hf O Hf O O O Hf O O O O Hf Hf O O Hf O O O O Hf Hf O O Hf Hf O O Hf O O Hf O O O Hf Hf O O O Hf O Hf O Hf O O O O V O V O Sr O Sr O O O Sr O Sr O Sr Sr", "tags": "1110101011001010111000011000011000001001101011011110011011100010000111001111212221121112122211122121222212112221222121112112111221111221122122221111111111111111111", "positions_angstrom": [[5.232, 0.06, 12.329], [10.262, 1.014, 10.04], [2.924, 8.563, 12.949], [9.895, 1.526, 6.02], [2.47, 2.269, 13.059], [2.95, 8.216, 5.298], [3.904, 7.551, 13.672], [3.954, 6.67, 8.722], [5.462, 1.037, 11.038], [9.986, 1.19, 11.631], [7.539, 0.433, 5.251], [5.524, 9.154, 5.223], [1.988, 7.747, 11.776], [8.316, 4.594, 7.663], [6.829, 8.909, 10.653], [4.426, 3.384, 8.546], [0.058, 2.658, 12.104], [7.234, 4.256, 8.845], [1.946, 2.35, 10.343], [0.412, 2.685, 6.563], [1.203, 8.597, 7.209], [1.874, 0.763, 8.187], [1.94, 2.366, 6.146], [7.343, 5.49, 9.856], [7.497, 6.186, 11.291], [10.326, 4.081, 5.998], [7.068, 9.426, 5.693], [8.041, 10.284, 8.292], [0.317, 2.795, 8.192], [5.51, 8.461, 9.825], [0.511, 10.049, 13.893], [9.375, 7.399, 7.243], [2.1, 6.208, 6.792], [9.219, 7.242, 5.626], [4.06, 9.236, 5.952], [2.875, 1.327, 6.997], [8.476, 1.184, 12.156], [3.12, 4.274, 8.217], [8.546, 5.795, 5.3], [5.932, 2.587, 10.84], [6.339, 9.389, 12.112], [1.636, 7.568, 6.019], [7.87, 7.714, 10.897], [5.764, 4.244, 8.192], [7.184, 2.899, 9.806], [1.649, 3.008, 11.809], [8.265, 1.59, 6.128], [4.196, 8.238, 8.939], [1.642, 7.755, 10.165], [4.582, 3.238, 10.166], [7.613, 10.058, 9.814], [0.289, 7.352, 5.093], [3.415, 0.221, 5.953], [8.46, 5.451, 12.321], [2.829, 8.745, 9.641], [9.588, 9.929, 7.957], [6.249, 3.22, 12.286], [3.757, 9.888, 12.391], [0.378, 0.052, 12.355], [7.849, 1.303, 7.707], [10.303, 8.498, 8.006], [2.657, 5.803, 8.266], [1.67, 6.239, 9.498], [7.112, 9.356, 7.325], [8.732, 4.411, 6.119], [4.313, 8.902, 7.503], [8.168, 8.371, 5.091], [0.978, 1.7, 9.197], [1.812, 9.13, 13.98], [0.195, 8.263, 9.595], [4.19, 2.051, 7.643], [7.878, 3.098, 5.627], [7.402, 9.792, 18.795], [1.844, 4.559, 11.974], [2.683, 8.838, 19.154], [9.55, 6.098, 17.799], [0.712, 4.244, 23.908], [0.63, 2.955, 19.412], [4.214, 4.245, 23.908], [0.713, 9.494, 23.908], [9.465, 1.835, 21.898], [4.177, 6.173, 20.122], [2.195, 6.366, 17.813], [7.713, 9.492, 23.907], [9.446, 1.942, 19.77], [2.41, 2.102, 19.82], [6.079, 6.859, 19.6], [4.215, 9.493, 23.908], [2.303, 6.945, 19.738], [5.964, 9.81, 22.088], [5.962, 1.837, 21.899], [9.465, 9.81, 22.087], [7.864, 0.533, 20.286], [7.858, 3.025, 19.295], [0.551, 7.07, 16.881], [2.463, 8.343, 23.479], [4.21, 7.053, 23.846], [4.16, 0.799, 20.238], [9.464, 3.093, 23.481], [0.916, 3.544, 15.012], [4.214, 5.678, 22.378], [7.716, 4.244, 23.909], [7.716, 7.051, 23.848], [4.215, 1.803, 23.855], [0.895, 9.9, 18.647], [2.463, 4.562, 22.09], [8.0, 8.062, 19.503], [0.314, 9.122, 16.845], [9.465, 4.557, 22.086], [5.964, 3.093, 23.482], [9.465, 8.342, 23.479], [7.895, 3.86, 14.386], [0.714, 7.051, 23.852], [4.215, 0.431, 22.382], [2.458, 7.089, 21.894], [5.906, 6.242, 17.744], [0.715, 1.802, 23.854], [3.932, 3.304, 19.435], [7.436, 2.055, 13.553], [9.161, 10.371, 16.108], [2.466, 1.84, 21.9], [7.652, 9.372, 16.813], [9.438, 6.642, 19.741], [2.464, 3.095, 23.483], [2.392, 0.781, 18.24], [9.493, 0.497, 18.171], [4.148, 10.05, 18.519], [5.965, 4.56, 22.09], [5.965, 7.086, 21.896], [5.853, 2.42, 19.408], [0.35, 8.087, 19.343], [0.74, 5.764, 20.304], [7.664, 5.681, 20.229], [7.715, 0.428, 22.381], [0.713, 5.68, 22.378], [4.426, 9.712, 16.631], [0.67, 0.531, 20.302], [7.714, 1.801, 23.85], [0.715, 0.43, 22.382], [7.591, 6.48, 14.83], [7.716, 5.677, 22.379], [9.467, 7.086, 21.896], [5.964, 8.343, 23.478], [2.465, 9.814, 22.091], [7.986, 1.313, 15.342], [0.73, 0.825, 14.955], [5.612, 8.791, 19.196], [6.975, 5.327, 13.838], [3.172, 2.448, 15.787], [1.87, 2.265, 14.755], [0.71, 6.488, 15.151], [3.928, 4.634, 17.324], [5.446, 5.052, 14.55], [5.587, 7.822, 15.663], [6.173, 6.146, 12.248], [9.617, 9.447, 14.402], [5.953, 0.727, 18.341], [3.965, 5.413, 12.565], [5.725, 0.878, 13.652], [7.716, 4.568, 17.117], [5.802, 3.203, 17.591], [10.464, 5.194, 13.431], [5.383, 1.317, 16.032]]}, "structure_after_r2SCAN": {"cell_angstrom": [10.5, 10.5, 29.0], "elements": "Si O Si O O O O O O Si O O O O Si Si O Si O Si O O O O Si O Si Si O O Si O O Si Si Si O O O Si O Si O O O Si Si Si Si O O O O O O O O O O O Si Si O O Si O O Si O O O O Hf O O O O O O O O O O O Hf Hf Hf O Hf O O O O O Hf Hf O O Hf O Hf O O O Hf O O O O Hf Hf O O Hf O O O O Hf Hf O O Hf Hf O O Hf O O Hf O O O Hf Hf O O O Hf O Hf O Hf O O O O V O V O Sr O Sr O O O Sr O Sr O Sr Sr", "tags": "1110101011001010111000011000011000001001101011011110011011100010000111001111212221121112122211122121222212112221222121112112111221111221122122221111111111111111111", "positions_angstrom": [[5.164, 0.012, 12.302], [10.204, 1.037, 10.017], [2.814, 8.487, 12.945], [9.895, 1.526, 6.02], [2.498, 2.097, 13.011], [2.95, 8.216, 5.298], [3.735, 7.4, 13.638], [3.954, 6.67, 8.722], [5.387, 1.006, 11.013], [9.937, 1.192, 11.617], [7.539, 0.433, 5.251], [5.524, 9.154, 5.223], [1.885, 7.714, 11.752], [8.316, 4.594, 7.663], [6.832, 8.902, 10.645], [4.426, 3.384, 8.546], [0.108, 2.618, 12.081], [7.234, 4.24, 8.85], [1.974, 2.246, 10.315], [0.412, 2.685, 6.563], [1.203, 8.597, 7.209], [1.874, 0.763, 8.187], [1.94, 2.366, 6.146], [7.354, 5.467, 9.865], [7.508, 6.189, 11.288], [10.326, 4.081, 5.998], [7.068, 9.426, 5.693], [8.041, 10.284, 8.292], [0.317, 2.795, 8.192], [5.512, 8.453, 9.815], [0.362, 9.982, 13.849], [9.375, 7.399, 7.243], [2.1, 6.208, 6.792], [9.219, 7.242, 5.626], [4.06, 9.236, 5.952], [2.875, 1.327, 6.997], [8.434, 1.271, 12.169], [3.12, 4.274, 8.217], [8.546, 5.795, 5.3], [5.903, 2.547, 10.834], [6.32, 9.384, 12.091], [1.636, 7.568, 6.019], [7.886, 7.712, 10.873], [5.764, 4.244, 8.192], [7.157, 2.877, 9.806], [1.716, 2.888, 11.786], [8.265, 1.59, 6.128], [4.192, 8.238, 8.939], [1.614, 7.744, 10.147], [4.571, 3.239, 10.162], [7.607, 10.064, 9.813], [0.289, 7.352, 5.093], [3.415, 0.221, 5.953], [8.455, 5.425, 12.318], [2.82, 8.724, 9.648], [9.588, 9.929, 7.957], [6.187, 3.192, 12.281], [3.717, 9.776, 12.395], [0.262, -0.013, 12.304], [7.849, 1.303, 7.707], [10.303, 8.498, 8.006], [2.657, 5.803, 8.266], [1.648, 6.232, 9.475], [7.112, 9.356, 7.325], [8.732, 4.411, 6.119], [4.313, 8.902, 7.503], [8.168, 8.371, 5.091], [0.955, 1.676, 9.187], [1.679, 9.073, 13.942], [0.173, 8.258, 9.586], [4.19, 2.051, 7.643], [7.878, 3.098, 5.627], [6.969, 9.422, 18.695], [1.956, 4.435, 11.91], [2.246, 8.445, 19.055], [9.119, 5.708, 17.73], [0.239, 3.838, 23.839], [0.174, 2.556, 19.359], [3.74, 3.838, 23.839], [0.24, 9.087, 23.84], [8.992, 1.429, 21.83], [3.722, 5.785, 20.043], [1.752, 5.965, 17.764], [7.24, 9.086, 23.839], [8.996, 1.546, 19.724], [1.95, 1.703, 19.764], [5.625, 6.491, 19.54], [3.742, 9.087, 23.839], [1.846, 6.559, 19.676], [5.491, 9.404, 22.02], [5.489, 1.431, 21.83], [8.992, 9.404, 22.019], [7.419, 0.103, 20.217], [7.401, 2.621, 19.302], [0.123, 6.737, 16.853], [1.99, 7.936, 23.41], [3.737, 6.647, 23.777], [3.697, 0.4, 20.173], [8.991, 2.687, 23.412], [1.019, 3.507, 14.902], [3.741, 5.272, 22.309], [7.243, 3.837, 23.84], [7.243, 6.645, 23.78], [3.742, 1.397, 23.786], [0.465, 9.518, 18.595], [1.99, 4.156, 22.021], [7.559, 7.674, 19.35], [-0.138, 8.793, 16.789], [8.992, 4.151, 22.017], [5.491, 2.686, 23.413], [8.992, 7.936, 23.411], [7.848, 3.825, 14.405], [0.241, 6.645, 23.784], [3.742, 0.025, 22.314], [1.985, 6.682, 21.826], [5.494, 5.834, 17.7], [0.242, 1.396, 23.785], [3.474, 2.902, 19.4], [7.346, 2.041, 13.59], [8.791, 10.089, 16.055], [1.992, 1.434, 21.831], [7.19, 9.158, 16.643], [8.984, 6.25, 19.668], [1.991, 2.688, 23.414], [1.941, 0.4, 18.17], [9.054, 0.141, 18.103], [3.702, 9.677, 18.426], [5.492, 4.154, 22.021], [5.492, 6.68, 21.828], [5.391, 2.012, 19.4], [-0.083, 7.685, 19.25], [0.276, 5.375, 20.236], [7.207, 5.306, 20.159], [7.242, 0.022, 22.312], [0.24, 5.274, 22.31], [4.035, 9.361, 16.552], [0.204, 0.13, 20.238], [7.241, 1.395, 23.782], [0.242, 0.024, 22.313], [7.523, 6.512, 14.815], [7.243, 5.271, 22.31], [8.994, 6.679, 21.828], [5.491, 7.937, 23.41], [1.992, 9.408, 22.022], [7.792, 1.21, 15.376], [0.598, 0.773, 14.867], [5.178, 8.409, 19.086], [6.997, 5.332, 13.829], [3.069, 2.141, 15.772], [1.815, 2.114, 14.679], [0.384, 6.352, 15.091], [3.508, 4.245, 17.333], [5.44, 5.042, 14.488], [5.26, 7.457, 15.692], [6.194, 6.191, 12.242], [9.443, 9.395, 14.304], [5.508, 0.343, 18.317], [4.048, 5.299, 12.471], [5.627, 0.857, 13.61], [7.314, 4.15, 17.12], [5.392, 2.807, 17.581], [10.547, 5.126, 13.249], [5.187, 0.891, 15.993]]}, "run_times": ["melt and quench of 2 cells with the learned potential PET-MAD, 64 runs (163 atoms): 2,560 to 5,248 s each on 4 vCPUs (AMD EPYC, Intel Xeon).", "r²SCAN relaxation, 128 runs (163 atoms): 107 to 1,574 s each on 16 vCPUs (AMD EPYC, Intel Xeon).", "HSE06 single point, 4 runs (163 atoms): 439 to 1,027 s each on 16 vCPUs (AMD EPYC, Intel Xeon)."]}